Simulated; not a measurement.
{"formula": "K2CaCeTe4", "space_group": "P2/m", "property": "relaxed structure and formation energy", "method": {"name": "r²SCAN+rVV10", "program": "dft", "known_error": "On compounds with a large volume per atom in our tests, it missed measured formation enthalpies by 0.06 eV per atom and volumes by 1.7% on average. Its competing phases and elements may have used any of our builds. Put on one zero, their energies agreed within 0.13 meV per atom in nine of ten, but about one magnetic run in fifty ended in another state."}, "notes": ["A learned potential took the relaxation's first steps, and DFT finished it. No distortion of lower symmetry was looked for, except any that an order of spins or orbitals brings, so the crystal may be unstable against one.", "The values with spin–orbit coupling rest on a further run, with no atom moved. All the others leave it out.", "The hull is built from a list of measured and predicted phases of these elements, in the same method. Most of those were relaxed by a learned potential and then loosely by DFT, which in a few left the potential's cell as it was.", "A label such as K1 counts that element's sites, in the structure's order.", "The formation energy is relative to bcc K, fcc Ca, fcc Ce and trigonal Te.", "Our list of phases has no other structure of this formula, so none was compared.", "r²SCAN leaves the 4f electron of trivalent Ce at the Fermi level, which can make an insulator a metal. A partly filled 4f shell has several states in r²SCAN, and a calculation can end in one that is up to 0.1 eV per atom above the lowest.", "Without spin–orbit coupling, a narrow gap in r²SCAN+rVV10 of a compound of Sb, Te, Hg or Tl can be too wide as well as too narrow.", "With spin–orbit coupling a gap in r²SCAN+rVV10 is usually too narrow, so it needn't be nearer the real one than the gap without."], "caution": "Some of these results are doubtful; see the notes after them.", "structure": {"cell": {"a": 7.84, "b": 4.589, "c": 8.47, "beta": 108.08}, "sites": [["K", "1a", 0, 0, 0], ["K", "1e", 0.5, 0.5, 0], ["Ca", "1f", 0, 0.5, 0.5], ["Ce", "1g", 0.5, 0, 0.5], ["Te", "2m", 0.2482, 0, 0.7129], ["Te", "2n", 0.2701, 0.5, 0.2875]], "relaxed_in": "r²SCAN+rVV10", "before_relaxation": {"source": "a calculated one from the Alexandria database", "space_group": "P2/m", "cell": {"a": 7.923, "b": 4.637, "c": 8.599, "beta": 107.98}, "sites": [["K", "1a", 0, 0, 0], ["K", "1e", 0.5, 0.5, 0], ["Ca", "1f", 0, 0.5, 0.5], ["Ce", "1g", 0.5, 0, 0.5], ["Te", "2m", 0.2477, 0, 0.7096], ["Te", "2n", 0.2725, 0.5, 0.2912]]}}, "values": {"formation_energy_eV_per_atom": -1.534, "energy_above_hull_meV_per_atom": 34, "cohesive_energy_eV_per_atom": 3.84, "band_gap_eV": 0.63, "gap_is_direct": true, "least_direct_gap_eV": 0.63, "density_g_per_cm3": 4.41, "volume_Å3_per_atom": 36.21, "magnetic_order": "none", "formation_energy_with_spin_orbit_eV_per_atom": -1.536, "band_gap_with_spin_orbit_eV": 0.42, "least_direct_gap_with_spin_orbit_eV": 0.49, "dimensions_of_bonding": 3, "is_polar": false, "nearest_neighbours_Å": {"Ce–Te": 3.06, "Ca–Te": 3.18, "K–Te": 3.45}, "neighbours": {"K1": "6 Te (4 at 3.53 and 2 at 3.56 Å) [KTe₆ octahedron, angles 81 to 99°]", "K2": "6 Te (2 at 3.45 and 4 at 3.48 Å) [KTe₆ octahedron, angles 79 to 101°]", "Ca": "6 Te at 3.18 Å [CaTe₆ octahedron, angles 86 to 94°]", "Ce": "6 Te (2 at 3.06 and 4 at 3.12 Å) [CeTe₆ octahedron, angles 85 to 95°]", "Te1": "1 Ce at 3.06 Å, 2 Ca at 3.18 Å and 3 K (2 at 3.48 and 1 at 3.56 Å)", "Te2": "2 Ce at 3.12 Å, 1 Ca at 3.18 Å and 3 K (1 at 3.45 and 2 at 3.53 Å)"}, "lowest_mixture_of_other_formulas": [{"formula": "KCeTe2", "space_group": "R-3m", "share_of_atoms": 0.5, "formation_energy_eV_per_atom": -1.666, "structure_is_by_analogy": true}, {"formula": "CaTe", "space_group": "Fm-3m", "share_of_atoms": 0.25, "formation_energy_eV_per_atom": -1.927, "structure_is_from": "the Materials Project"}, {"formula": "K2Te2", "space_group": "Pbam", "share_of_atoms": 0.25, "formation_energy_eV_per_atom": -1.014, "structure_is_by_analogy": true}], "energy_above_that_mixture_meV_per_atom": 34}, "notes_on_the_results": {"notes": ["With a gap as narrow as this crystal's, r²SCAN+rVV10 can put the wrong valley lowest, as it does in Ge.", "Through its 6 Te, Ca shares edges with 2 Ca and 4 Ce. Through its 6 Te, Ce shares edges with 4 Ca and 2 Ce. That count leaves out K.", "No moments survive from a start with parallel spins.", "The band gap is direct, at Γ. The conduction bands are as low at the zone-boundary point k = (0, 0.5, 0.5), to within 0.01 eV. Here k is in the reciprocal axes of the conventional cell.", "Its Ce comes out tetravalent, with no moment, which is doubtful in a compound without N, O, F or Cl: in our tests Ce was trivalent in all 30 such compounds that had a gap and a measured structure, though most of their formulas ask for that. So the real crystal, if it exists, may have moments on Ce, and then a narrower gap or none, whatever the method's usual error."]}, "run_times": {"relaxation_and_ground_state": ["The learned potential PET-MAD, first guess at the structure, which DFT may not use (8 atoms): 14 s on 4 vCPUs (AMD EPYC).", "r²SCAN+rVV10 single point, 3 runs (8 atoms): from 21 s (32 k-points, spin-polarised) to 47 s (128 k-points) on 4 vCPUs (Intel Xeon), summing to 95 s.", "r²SCAN+rVV10 relaxation, 2 runs (8 atoms): 5 s (140 k-points, 2 steps) and 11 s (72 k-points, 5 steps) on 16 vCPUs.", "r²SCAN+rVV10 single point with band energies (8 atoms, 80 k-points, bands at 138 k-points): 6 s on 16 vCPUs (AMD EPYC).", "r²SCAN+rVV10 single point with band energies (8 atoms, 80 k-points, bands at 35 k-points): 21 s on 4 vCPUs (Intel Xeon).", "r²SCAN+rVV10+SOC single point with band energies, 2 runs (8 atoms, 48 k-points): 8 s (bands at 14 k-points) and 20 s (with a search for the band edges over many further k-points) on 16 vCPUs.", "Together these used 22 vCPU-minutes."]}}